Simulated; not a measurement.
{"series": "CH2NCCH*, on the clean faces of conductors", "what_changes": "the face", "about": "These values are gathered from the members' own records, and the series may have further members that aren't given here. A pair of members is compared in the methods that have both. The methods disagree on it if two put it in opposite orders, each by more than any stated margin, and it's otherwise too close to tell if one is within that margin. Signs are counted likewise. A percentage is null where the mean size is within the margin. Agreement between methods doesn't show that they're right.", "quantities": [{"quantity": "the energy of CH2NCCH(g) → CH2NCCH*, in eV", "methods_and_checks": ["Plane-wave PAW DFT. rev-vdW-DF2 made the structures and vibrations, from starts that learned potentials proposed, and r²SCAN+rVV10, optB88-vdW and RPBE are single points on those structures. optB88-vdW is close kin to rev-vdW-DF2, so their agreement shows little, and RPBE has no dispersion, so it binds large fragments too weakly. A star marks what is adsorbed. Each fragment is alone in its cell on a clean face, where a film that grows is crowded and rough. Energies are electronic, with no zero-point energy unless they say so. Against 9 binding energies of H, O and small molecules on Ru, Rh and Ir, derived from measurements, the mean absolute error was 0.33 eV (29% of the mean size) in rev-vdW-DF2, 0.49 (43%) in r²SCAN+rVV10, 0.33 (29%) in optB88-vdW and 0.29 (25%) in RPBE. In rev-vdW-DF2, all of them were too strong. RPBE's error is mostly that of NH₃ and two alkanes, which it binds too weakly or not at all. In rev-vdW-DF2, 7 differences between them of over 0.2 eV (0.61 on average) were 25% off, and 100% had the right sign. So rev-vdW-DF2 missed our pass mark (0.2 eV and 25%, with differences under 50% off and 85% right in sign). Trends between faces are barely tested. No measured case had a halogen, a precursor or a large ligand, or was on Mo or a compound."], "members": [{"member": "CoAl(110)", "rev-vdW-DF2": -3.4, "r²SCAN+rVV10": -3.9, "optB88-vdW": -3.21, "RPBE": -2.23}, {"member": "NiSi(111)", "rev-vdW-DF2": -3.74, "r²SCAN+rVV10": -4.25, "optB88-vdW": -3.62, "RPBE": -2.56}, {"member": "Ru(10-11)", "rev-vdW-DF2": -4.61, "r²SCAN+rVV10": -5.02, "optB88-vdW": -4.37, "RPBE": -3.24}, {"member": "η₂-CuAl(001)", "rev-vdW-DF2": -3.49, "r²SCAN+rVV10": -3.7, "optB88-vdW": -3.62, "RPBE": -2.59}, {"member": "θ-CuAl₂(101)", "rev-vdW-DF2": -2.61, "r²SCAN+rVV10": -3.0, "optB88-vdW": -2.63, "RPBE": -1.64}], "agreement": {"margin": 0.05, "all methods but RPBE": {"on_each_member's_sign": {"agree": 5, "disagree": 0}, "on_each_pair's_order": {"agree": 8, "disagree": 1, "too_close_to_tell": 1}}, "all methods": {"on_each_member's_sign": {"agree": 5, "disagree": 0}, "on_each_pair's_order": {"agree": 8, "disagree": 1, "too_close_to_tell": 1}}, "r²SCAN+rVV10 against rev-vdW-DF2": {"on_each_member's_sign": {"agree": 5, "disagree": 0}, "on_each_pair's_order": {"agree": 9, "disagree": 1}, "mean_difference": -0.404, "mean_absolute_difference_as_percent_of_the_mean_size": 11.3, "mean_absolute_difference_in_changes_between_members_as_percent_of_their_mean_size": 16.4}, "optB88-vdW against rev-vdW-DF2": {"on_each_member's_sign": {"agree": 5, "disagree": 0}, "on_each_pair's_order": {"agree": 9, "disagree": 0, "too_close_to_tell": 1}, "mean_difference": 0.08, "mean_absolute_difference_as_percent_of_the_mean_size": 3.9, "mean_absolute_difference_in_changes_between_members_as_percent_of_their_mean_size": 21.9}, "RPBE against rev-vdW-DF2": {"on_each_member's_sign": {"agree": 5, "disagree": 0}, "on_each_pair's_order": {"agree": 9, "disagree": 0, "too_close_to_tell": 1}, "mean_difference": 1.12, "mean_absolute_difference_as_percent_of_the_mean_size": 31.3, "mean_absolute_difference_in_changes_between_members_as_percent_of_their_mean_size": 26.5}}}]}